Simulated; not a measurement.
{"formula": "CsErSe2", "space_group": "R-3m", "property": "Bader charges", "method": {"name": "r²SCAN+rVV10, with Bader's analysis of the density", "program": "our DFT code", "known_error": "In our tests on ten compounds of lanthanides with 4f in the core, our DFT code's charge on the lanthanide was 0.03 to 0.08 e higher than VASP's, and no other element's differed by more."}, "notes": ["A Bader charge is not an oxidation state: in a salt it's usually smaller, and in an alloy it also counts how the atoms share the space.", "Our own script averages the atoms' charges, and gives any maximum of the density on a bond between two like atoms of a non-metal or metalloid to those atoms.", "The remaining notes are on the crystal's structure and ground state.", "Er is calculated as trivalent, with its 4f electrons held in the core, so their moment and levels are left out. Its PAW file is pslibrary's, regenerated with an added f projector that was set by agreement with VASP.", "The gap in r²SCAN+rVV10 is usually too narrow, but the 4f levels that are left out, above all Pr's and Tb's, can really lie inside a wide gap, and make the real one narrower still."], "structure": {"cell": {"a": 4.166, "c": 24.907}, "sites": [["Cs", "3a", 0, 0, 0], ["Er", "3b", 0, 0, 0.5], ["Se", "6c", 0, 0, 0.2284]], "relaxed_in": "r²SCAN+rVV10", "starting_structure": "a calculated one, made by putting other elements into a structure from the Materials Project or the Crystallography Open Database and relaxing it with the learned potential PET-OMat"}, "values": {"mean_charges_e": {"Cs": 0.77, "Er": 1.91, "Se": -1.34}, "mean_basin_volumes_Å3": {"Cs": 36.1, "Er": 15.8, "Se": 36.4}}, "ground_state": {"method": "r²SCAN+rVV10", "program": "our DFT code", "energy_above_hull_meV_per_atom": 0, "magnetic_order_without_4f_moments": "none"}, "run_times": {"this_property": ["Our DFT code, r²SCAN+rVV10 single point with Bader charges (4 atoms, 392 k-points): 13 s on 4 vCPUs (Intel Xeon)."]}}